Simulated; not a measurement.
{"formula": "Na3Fe2Cl8", "space_group": "C2/m", "property": "relaxed structure and formation energy", "method": {"name": "r²SCAN+U+rVV10 (U = 2.5 eV on Fe)", "program": "dft", "known_error": "On oxides and halides with a U in our tests, it missed measured formation enthalpies by 0.03 eV per atom and volumes by 2% on average. Its competing phases and elements may have used any of our builds. Put on one zero, their energies agreed within 0.13 meV per atom in nine of ten, but about one magnetic run in fifty ended in another state."}, "notes": ["A learned potential took the relaxation's first steps, and DFT finished it. No distortion of lower symmetry was looked for, except any that an order of spins or orbitals brings, so the crystal may be unstable against one.", "The hull is built from a list of measured and predicted phases of these elements, in the same method. Most of those were relaxed by a learned potential and then loosely by DFT, which in a few left the potential's cell as it was.", "The energies of the metals with a U, and of O₂, F₂ and Cl₂, each have a shift that is fitted to measured formation enthalpies.", "A label such as Na1 counts that element's sites, in the structure's order.", "The formation energy is relative to bcc Na, Fe's fitted energy and Cl₂'s fitted energy.", "Our list of phases has no other structure of this formula, so none was compared.", "r²SCAN+U+rVV10 can choose the wrong magnetic order, or give one to a crystal that really has none."], "caution": "Some of these results are doubtful; see the notes after them.", "values": {"formation_energy_eV_per_atom": -1.516, "energy_above_hull_meV_per_atom": 54, "band_gap_eV": 0.0, "states_at_fermi_level_per_eV_per_atom": 0.59, "unenhanced_sommerfeld_coefficient_mJ_per_K2_per_mol_of_atoms": 1.39, "density_g_per_cm3": 2.41, "volume_Å3_per_atom": 24.6, "magnetic_order": "ferromagnetic", "kind_of_order_is_decided_in_this_method": false, "net_moment_μB_per_formula_unit": 9.0, "dimensions_of_bonding": 3, "is_polar": false, "nearest_neighbours_Å": {"Fe–Cl": 2.25, "Na–Cl": 2.75}, "neighbours": {"Na1": "6 Cl (2 at 2.77 and 4 at 2.79 Å) [NaCl₆ octahedron, angles 84 to 96°]", "Na2": "6 Cl (2 at 2.75, 2 at 2.76 and 2 at 2.78 Å) [NaCl₆ octahedron, angles 82 to 96°]", "Fe": "4 Cl (2 at 2.25, 1 at 2.26 and 1 at 2.30 Å) [FeCl₄ tetrahedron, angles 105 to 112°]", "Cl1": "1 Fe at 2.30 Å and 3 Na (1 at 2.77 and 2 at 2.78 Å)", "Cl2": "1 Fe at 2.26 Å and 2 Na at 2.75 Å", "Cl3": "1 Fe at 2.25 Å and 2 Na at 2.76 and 2.79 Å"}, "shortest_distances_of_other_pairs_Å": {"Na–Na": 3.66}, "lowest_mixture_of_other_formulas": [{"formula": "NaCl", "space_group": "Fm-3m", "share_of_atoms": 0.462, "formation_energy_eV_per_atom": -2.091, "structure_is_from": "the Materials Project"}, {"formula": "FeCl3", "space_group": "R-3", "share_of_atoms": 0.308, "formation_energy_eV_per_atom": -1.054, "structure_is_from": "the Materials Project"}, {"formula": "FeCl2", "space_group": "C2/m", "share_of_atoms": 0.231, "formation_energy_eV_per_atom": -1.217, "structure_is_from": "the Materials Project"}], "energy_above_that_mixture_meV_per_atom": 54}, "structure": {"cell": {"a": 12.895, "b": 7.86, "c": 6.77, "beta": 111.23}, "sites": [["Na", "2a", 0, 0, 0], ["Na", "4h", 0, 0.2671, 0.5], ["Fe", "4i", 0.3151, 0, 0.8701], ["Cl", "4i", 0.1234, 0, 0.7397], ["Cl", "4i", 0.3632, 0, 0.2256], ["Cl", "8j", 0.1272, 0.2635, 0.2482]], "relaxed_in": "r²SCAN+U+rVV10 (U = 2.5 eV on Fe)", "before_relaxation": {"source": "a calculated one from the Alexandria database", "space_group": "C2/m", "cell": {"a": 12.96, "b": 8.151, "c": 6.952, "beta": 111.03}, "sites": [["Na", "2a", 0, 0, 0], ["Na", "4h", 0, 0.2684, 0.5], ["Fe", "4i", 0.3151, 0, 0.8702], ["Cl", "4i", 0.1242, 0, 0.7372], ["Cl", "4i", 0.3654, 0, 0.2156], ["Cl", "8j", 0.1284, 0.2709, 0.2426]]}}, "notes_on_the_results": {"notes": ["The states at the Fermi level are averaged over about 0.1 eV. Its bands overlap so little that this average may be what gives it most of them, so they and the Sommerfeld coefficient are only rough.", "Through its 6 Cl, each Na shares edges with 4 Na, and corners with 6 Fe. Through its 4 Cl, Fe shares corners with 9 Na.", "The magnetic order is undecided, since the lowest states are too close to rank with confidence.", "Occupations of the d shells' natural orbitals, out of 1 for each spin, with U = 2.5 eV on Fe: Fe, majority 1.00 × 5 and minority 0.61, 0.15 × 2, 0.11, 0.08.", "The electrons with a U may settle in several states, and this is the lowest that a search found in this cell.", "Any gap is under 0.05 eV, as the valence and conduction bands touch or nearly do.", "The crystal comes out as a metal with its U, which suits insulators: a U favours moments, and an order of charges or orbitals that would open a gap can be missed."]}, "run_times": {"relaxation_and_ground_state": ["The learned potential PET-OMat, first guess at the structure, which DFT may not use (13 atoms): 13 s on 4 vCPUs (Intel Xeon).", "r²SCAN+U+rVV10 single point, 5 runs (13 atoms, spin-polarised): from 19 s (24 k-points, light settings) to 32 s (30 k-points) on 4 vCPUs (Intel Xeon), summing to 2.1 min.", "r²SCAN+U+rVV10 single point, 20 runs: from 5 s (13 atoms, 105 k-points, light settings) to 3.1 min (26 atoms, 192 k-points, spin-polarised) on 16 vCPUs, summing to 9.0 min.", "r²SCAN+U+rVV10 search for the lowest filling of the orbitals, 2 runs (13 atoms, spin-polarised, light settings): 49 s (8 k-points) and 11 min (9 k-points) on 4 vCPUs (Intel Xeon).", "r²SCAN+U+rVV10 relaxation (13 atoms, 126 k-points, spin-polarised, 6 steps): 36 s on 16 vCPUs (AMD EPYC).", "r²SCAN+U+rVV10 single point with band energies, 2 runs (13 atoms, 384 k-points, spin-polarised): 23 s (bands at 5 k-points) and 30 s (bands at 220 k-points) on 16 vCPUs (AMD EPYC).", "Together these used 3.7 vCPU-hours."]}}